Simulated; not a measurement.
{"formula": "Cr2CoC", "space_group": "Pnma", "property": "magnetocrystalline anisotropy and orbital moments", "method": {"name": "r²SCAN with spin–orbit coupling, in the projected form, by second variation, summed by tetrahedra, without the spins' canting", "program": "dft", "known_error": "On 20 ferromagnetic metals in our tests, given their measured structures and orders, it had the measured easy direction for 16 and the anisotropy constant within a factor of two for 10, but another order can reverse its sign. r²SCAN has no unique form for spins that can tilt. On 60 random magnets with small cells, in the DFT code but with smearing, older PAW data and coarser k-meshes, the spin–orbit part in its multicollinear form, which we trust less, differed from the projected form's by a median of 21%, and had the other sign for 6."}, "notes": ["The anisotropy is for 0 K, and includes the dipolar energy. We haven't tested the orbital moments against measurements.", "The remaining notes are on the crystal's structure and ground state.", "r²SCAN puts the magnetic metals Cr, Fe and Co too low in energy beside many of their compounds, so one that has been made can seem unstable, most of all where that element is among its competing phases.", "r²SCAN can give a metal moments that are too large, or that the real one lacks, and can choose the wrong order."], "values": {"anisotropy_constant_MJ_per_m3": 0.63, "anisotropy_energy_meV_per_magnetic_atom": 0.078, "easy_axis": "a", "hard_axis": "b", "direction_is_clear_of_the_k_point_error": true, "orbital_moments_μB": {"spins along a": {"Cr": -0.002}, "spins along c": {"Cr": -0.002}}}, "structure": {"cell": {"a": 5.188, "b": 6.698, "c": 4.606}, "sites": [["Cr", "8d", 0.1821, 0.0666, 0.1748], ["Co", "4c", 0.0405, 0.25, 0.6614], ["C", "4c", 0.3723, 0.25, 0.4772]], "relaxed_in": "r²SCAN", "starting_structure": "a calculated one, made by putting other elements into a structure from the Materials Project or the Crystallography Open Database and relaxing it with the learned potential PET-OMat"}, "ground_state": {"method": "r²SCAN", "program": "dft", "energy_above_hull_meV_per_atom": 82, "magnetic_order": "antiferromagnetic"}, "notes_on_the_results": {"notes": ["In the calculated order, spins are opposed in all of the Cr–Cr pairs at 2.46 Å and in all at 2.57 Å. The real crystal's pattern can be another.", "Spin–orbit coupling is added to the collinear state by second variation. In r²SCAN the spin moments within atomic spheres are Cr ±2.13 μB.", "The easiest direction is a. Spins along c cost 0.078 meV per magnetic atom more, and along b, the hardest, 0.098. The barrier between the first two is K = 0.63 MJ/m³, to within about 0.02 from the k-points and how they are summed.", "In meV per magnetic atom, the energy along c less that along a is made of +0.070 from spin–orbit coupling in second variation with smearing, +0.003 from removing the smearing and +0.006 from the dipolar fields between the atoms (without a sample's shape). Half the change in each element's spin–orbit energy is Cr +0.044, Co +0.026, C +0.000. That splits what two elements cause together equally between them, and would add up to the first part if second order were exact.", "Orbital moments are means over a site's atoms, projected on orthogonalised (Löwdin) atomic orbitals, in second variation, and positive where parallel to the atom's spin.", "The dipolar part is summed over the spin density of the run without spin–orbit coupling. It leaves out each atom's field on itself, taking an atom to be all the points that lie nearest to it.", "In its projected form, r²SCAN sees the spin density only along the direction that is being tested, so a tilt of the spins away from that direction has no exchange field. Symmetry lets the spins cant when they lie along some of these directions. The projected form leaves out the energy of that canting, which can exceed the whole anisotropy, and reverse its sign.", "The finest k-mesh has 2,048 points. The directions' energies are summed on it by tetrahedra, which have no smearing but converge more slowly with the k-mesh. The density, the spin and orbital moments and the elements' shares have a Gaussian smearing of 0.1 eV. The PAW data and the cutoff, of 561 eV, are the defaults of the DFT code."]}, "run_times": {"this_property": ["r²SCAN single point (16 atoms, 256 k-points, spin-polarised): 33 s on 8 vCPUs (Intel Xeon).", "NumPy and SciPy, dipolar sum over the spin density: 5 s on 8 vCPUs (Intel Xeon).", "r²SCAN single point with force-theorem magnetic anisotropy, continued from the converged state (16 atoms, 256 k-points, 2,048-point k-mesh for the non-self-consistent bands, spin-polarised): 6.2 min on 8 vCPUs (Intel Xeon).", "Together these used 55 vCPU-minutes."]}}